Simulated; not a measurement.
{"stack_from_the_bottom_up": "Ta(110) | Al3Sc(111)", "subject": "The electrical resistance and the adhesion of a clean, sharp join of two conductors, as at the floor of a via in a chip's wiring.", "series": ["Sharp joins with Ta(110) (what changes is the other conductor, and with it the match of the lattices)", "Sharp joins with Al3Sc(111) (what changes is the other conductor, and with it the match of the lattices)"], "method": {"structure": "Plane-wave PAW r²SCAN in our DFT code, at 0 K, with a smooth cutoff centred on 450 eV and no spin–orbit coupling. The slab has 235 atoms and 176 Å², with vacuum beyond it and a dipole correction. Its crystals share one plane lattice, at which each bulk was relaxed along the normal. Each lead's outer planes keep that bulk's spacing, and the upper ones move as one block. The rest was relaxed with 6 k-points in the plane and 0.2 eV of Gaussian smearing, without spin.", "search": "The learned potentials PET-MAD-XS and PET-MAD proposed forms, in 360 relaxations and short anneals. Those varied each crystal's translation and twin, and the number of each lead's atoms at its face (by whole formula units), which come from or go to its bulk. 2 of 2 independent searches ended within 0.01 J/m² of PET-MAD's lowest. r²SCAN relaxed 7 forms, and the lowest that kept both leads' crystals whole is given. The faces, their terminations and orientation, and the repeat were chosen, and not searched. The interfaces were kept sharp, so mixing and reaction weren't tried.", "resistance": "Landauer transmission at zero bias between two semi-infinite perfect crystals, from plane-wave PAW DFT in our DFT code, in r²SCAN, PBEsol, LAK (the meta-GGA of Lebeda, Aschebrock and Kümmel) and PBEsol+SOC (with spin–orbit coupling), all on one structure. The junction's potential comes from a slab of 423 atoms, with about 15 Å or more of each crystal, k-points that span 38 Å or more, a Gaussian smearing of 0.1 eV and no search for lower electronic states. Each crystal's potential comes from a bulk run of its own. The plane waves fade out smoothly around 330 eV in r²SCAN, 300 eV in PBEsol, 570 eV in LAK and 300 eV in PBEsol+SOC. The conductance per area, G, is averaged over the electrons' energies at 300 K, with the atoms at rest, and is summed over 26 inequivalent k-points in r²SCAN, on a fixed mesh of 8×6. With G₁ and G₂ the perfect crystals' ballistic conductances, the specific resistance is 1/G − (1/G₁ + 1/G₂)/2, a formula that takes the arriving electrons' directions to be randomised. 1 fΩ m² is 10⁻¹⁵ Ω m².", "adhesion": "The work of adhesion parts two materials. A bare lead is left with a perfect, pure face, for which any atoms come from or go to its bulk. Each half keeps the stack's plane lattice, and was shaken and relaxed by r²SCAN, with no search for reconstructions. The energies are single points with 10 k-points and 0.15 eV of smearing, extrapolated to none, each with a search for lower electronic states, which tries other magnetic orders in r²SCAN only. PBEsol and RPBE use r²SCAN's structures, scaled evenly to their own mean volume of the two leads."}, "checks_and_errors": {"resistance": "This method missed its lab check. On sharp joins of 27 pairs of elemental metals, the main method differed from the resistances measured in cold, mostly sputtered multilayers by a factor of 1.8 on average, with 16 too high, and several off by over threefold. A magnet counted by a quarter of the sum of its two spins' resistances. Without the 4 pairs that mix most in those samples the mean factor was 1.6. Where two pairs' measurements differ by over 75%, it ordered them rightly 83% of the time. Through a layer of h-BN it was many orders of magnitude under the one measurement, whose transferred sheet may not have been in clean contact. We found no usable measurement for a conducting liner, a residue or a compound's join. As a second code, SIESTA with TBtrans repeated 88 of our smaller junctions in PBEsol, on the same structures and by the same formula. Of those, 53 had a liner or residue, and 81 were drawn at random. It gave no result on 2 more. It hadn't finished 2 more. Our DFT code's whole resistance differed from SIESTA's by a median 1.9%, and by at most 17%.", "adhesion": "Works of adhesion missed our lab check, on 12 similar pairs, nearly all with Cu. Clean cells at 0 K differed from the measurements, most of which were made hot, by 99% of their size on average (10 too high).", "our_tests_of_these_stacks": "In 12 stacks, longer leads with refined k-points moved the resistance by under 4%, but by 9% through graphene. In eight, denser k-points moved the work by under 1%. Relaxing 4 Å more of each lead moved the work by up to 3%, and the resistance by up to 4% in six joins and by 5, 9 and 21% through three crystalline films. In 12 joins drawn at random, a search of twice the effort from another seed found a form over 0.01 J/m² lower once, by 0.02 J/m². Another orientation can change both values far more. ", "limits": "A real join is often rough, mixed or contaminated. A small repeat has no widely spaced misfit dislocations, and fixes the crystals' orientation and strain."}, "layers_in_r²SCAN": {"lower Ta": {"crystal": "bcc", "surface_cells": 23, "principal_strains_in_the_plane_percent": [0.7, -1.9], "strain_along_the_normal_percent": 0.7}, "upper Al3Sc": {"crystal": "L12", "surface_cells": 6, "principal_strains_in_the_plane_percent": [1.9, -0.7], "strain_along_the_normal_percent": -0.2, "least_angle_between_its_closest_rows_and_those_of_the_crystal_below_deg": 9}, "atoms_added_to_the_lower_and_the_upper_lead's_perfect_face": [0, 0]}, "resistance": {"by_method": {"r²SCAN": {"specific_resistance_fOhm_m2": 1.44, "conductance_per_fOhm_m2": 0.3775, "perfect_crystal's_ballistic_conductance_per_fOhm_m2": {"lower Ta": 1.7, "upper Al3Sc": 0.544}, "percent_of_channels_reflected": {"lower Ta": 77.8, "upper Al3Sc": 30.5}, "percent_that_must_reflect_for_want_of_a_channel_at_the_same_wavevector_of_this_cell": {"lower Ta": 68.0, "upper Al3Sc": 0.0}, "change_in_the_resistance_on_every_other_k_point_percent": 1.7}, "PBEsol": {"specific_resistance_fOhm_m2": 1.39, "conductance_per_fOhm_m2": 0.3863, "perfect_crystal's_ballistic_conductance_per_fOhm_m2": {"lower Ta": 1.74, "upper Al3Sc": 0.548}, "percent_of_channels_reflected": {"lower Ta": 77.9, "upper Al3Sc": 29.6}, "percent_that_must_reflect_for_want_of_a_channel_at_the_same_wavevector_of_this_cell": {"lower Ta": 69.0, "upper Al3Sc": 1.0}, "change_in_the_resistance_on_every_other_k_point_percent": 2.7}, "LAK": {"specific_resistance_fOhm_m2": 1.49, "conductance_per_fOhm_m2": 0.3671, "perfect_crystal's_ballistic_conductance_per_fOhm_m2": {"lower Ta": 1.6, "upper Al3Sc": 0.543}, "percent_of_channels_reflected": {"lower Ta": 77.1, "upper Al3Sc": 32.4}, "percent_that_must_reflect_for_want_of_a_channel_at_the_same_wavevector_of_this_cell": {"lower Ta": 66.0, "upper Al3Sc": 0.0}, "change_in_the_resistance_on_every_other_k_point_percent": 1.6}, "PBEsol+SOC": {"specific_resistance_fOhm_m2": 1.4, "conductance_per_fOhm_m2": 0.3848, "perfect_crystal's_ballistic_conductance_per_fOhm_m2": {"lower Ta": 1.74, "upper Al3Sc": 0.548}, "percent_of_channels_reflected": {"lower Ta": 77.8, "upper Al3Sc": 29.8}, "percent_that_must_reflect_for_want_of_a_channel_at_the_same_wavevector_of_this_cell": {"lower Ta": 69.0, "upper Al3Sc": 1.0}, "change_in_the_resistance_on_every_other_k_point_percent": 2.7}}, "range_across_methods_as_percent_of_their_mean": 7.1, "what_it_adds_to_a_via_of_10_by_10_nm_in_r²SCAN_ohm": 14.4, "specific_resistance_if_the_join_scattered_every_electron_at_random_from_r²SCAN's_leads_fOhm_m2": 1.21}, "adhesion": {"lower Ta | upper Al3Sc": {"work_of_adhesion_J_m2": {"r²SCAN": 3.23, "PBEsol": 3.3, "RPBE": 2.72}, "work_functions_of_the_parted_faces_in_r²SCAN_eV": {"lower half": 4.87, "upper half": 4.31}}}, "other_low_forms": [{"r²SCAN_energy_over_the_given_form_J_m2": 0.004, "r²SCAN_specific_resistance_fOhm_m2": 1.44}], "with_copper_for_comparison": {"Ta(110) | Cu(111)": {"specific_resistance_fOhm_m2": {"r²SCAN": 0.887, "PBEsol": 0.807, "LAK": 1.02, "PBEsol+SOC": 0.823}, "work_of_adhesion_J_m2": {"r²SCAN": 3.51, "PBEsol": 3.65, "RPBE": 2.79}}, "Cu(111) | Al3Sc(111)": {"specific_resistance_fOhm_m2": {"r²SCAN": 1.59, "PBEsol": 1.6, "LAK": 1.6}, "work_of_adhesion_J_m2": {"r²SCAN": 2.57, "PBEsol": 2.73, "RPBE": 1.98}}}, "bonds_and_charges_in_r²SCAN": {"lower Ta | upper Al3Sc": {"spacing_of_the_two_first_layers_A": 2.42, "their_ranges_of_heights_A": [0.35, 0.44], "pairs_of_the_two_materials": {"Ta-Al": {"shortest_A": 2.64, "within_3.19_A": {"per_nm2": 25.6, "mean_A": 2.89}}, "Ta-Sc": {"shortest_A": 2.75, "within_3.48_A": {"per_nm2": 8.0, "mean_A": 3.02}}}, "atoms_at_the_interface": {"lower Ta": {"Ta": {"atoms": 23, "mean_bader_charge_e": -0.12}}, "upper Al3Sc": {"Sc": {"atoms": 6, "mean_bader_charge_e": 1.28}, "Al": {"atoms": 18, "mean_bader_charge_e": -0.31}}}}, "the leads' deeper relaxed planes": {"lower Ta": {"Ta": {"atoms": 46, "mean_bader_charge_e": 0.03}}, "upper Al3Sc": {"Sc": {"atoms": 12, "mean_bader_charge_e": 1.29}, "Al": {"atoms": 36, "mean_bader_charge_e": -0.45}}}, "net_bader_charge_e_per_nm2": {"lower Ta": -1.0, "upper Al3Sc": 1.0}}, "structure": {"about": "The relaxed slab. Its first 46 atoms and its next 48 are perfect crystal, which the lower and the upper lead continue.", "cell_A": [[11.6796, 0.0, 0.0], [3.2959, 15.0338, 0.0], [0.0, 0.0, 35.0]], "atoms_A": [["Ta", 6.38, 1.307, 8.853], ["Ta", 7.461, 3.922, 8.853], ["Ta", 8.542, 6.536, 8.853], ["Ta", 9.623, 9.151, 8.853], ["Ta", 10.704, 11.766, 8.853], ["Ta", 11.785, 14.38, 8.853], ["Ta", 9.57, 1.961, 8.853], ["Ta", 10.651, 4.576, 8.853], ["Ta", 11.732, 7.19, 8.853], ["Ta", 12.814, 9.805, 8.853], ["Ta", 13.895, 12.419, 8.853], ["Ta", 0.0, 0.0, 8.853], ["Ta", 1.081, 2.615, 8.853], ["Ta", 2.162, 5.229, 8.853], ["Ta", 3.243, 7.844, 8.853], ["Ta", 4.324, 10.458, 8.853], ["Ta", 5.405, 13.073, 8.853], ["Ta", 3.19, 0.654, 8.853], ["Ta", 4.271, 3.268, 8.853], ["Ta", 5.352, 5.883, 8.853], ["Ta", 6.433, 8.497, 8.853], ["Ta", 7.514, 11.112, 8.853], ["Ta", 8.595, 13.726, 8.853], ["Ta", 7.975, 1.634, 6.5], ["Ta", 9.056, 4.249, 6.5], ["Ta", 10.137, 6.863, 6.5], ["Ta", 11.218, 9.478, 6.5], ["Ta", 12.299, 12.092, 6.5], ["Ta", 13.38, 14.707, 6.5], ["Ta", 11.166, 2.288, 6.5], ["Ta", 12.247, 4.902, 6.5], ["Ta", 1.648, 7.517, 6.5], ["Ta", 2.729, 10.131, 6.5], ["Ta", 3.81, 12.746, 6.5], ["Ta", 1.595, 0.327, 6.5], ["Ta", 2.676, 2.941, 6.5], ["Ta", 3.757, 5.556, 6.5], ["Ta", 4.838, 8.171, 6.5], ["Ta", 5.919, 10.785, 6.5], ["Ta", 7.0, 13.4, 6.5], ["Ta", 4.785, 0.98, 6.5], ["Ta", 5.866, 3.595, 6.5], ["Ta", 6.947, 6.21, 6.5], ["Ta", 8.028, 8.824, 6.5], ["Ta", 9.109, 11.439, 6.5], ["Ta", 10.19, 14.053, 6.5], ["Sc", 7.531, 10.17, 25.452], ["Sc", 13.371, 10.17, 25.452], ["Sc", 7.28, 0.147, 25.452], ["Sc", 1.44, 0.147, 25.452], ["Sc", 10.325, 5.158, 25.452], ["Sc", 4.486, 5.158, 25.452], ["Al", 6.134, 12.675, 25.452], ["Al", 11.973, 12.675, 25.452], ["Al", 5.883, 2.653, 25.452], ["Al", 11.723, 2.653, 25.452], ["Al", 8.928, 7.664, 25.452], ["Al", 3.088, 7.664, 25.452], ["Al", 9.053, 12.675, 25.452], ["Al", 3.214, 12.675, 25.452], ["Al", 8.803, 2.653, 25.452], ["Al", 2.963, 2.653, 25.452], ["Al", 11.848, 7.664, 25.452], ["Al", 6.008, 7.664, 25.452], ["Al", 4.611, 10.17, 25.452], ["Al", 10.451, 10.17, 25.452], ["Al", 4.36, 0.147, 25.452], ["Al", 10.2, 0.147, 25.452], ["Al", 7.406, 5.158, 25.452], ["Al", 1.566, 5.158, 25.452], ["Sc", 10.494, 11.84, 27.806], ["Sc", 4.654, 11.84, 27.806], ["Sc", 10.243, 1.818, 27.806], ["Sc", 4.403, 1.818, 27.806], ["Sc", 1.609, 6.829, 27.806], ["Sc", 7.448, 6.829, 27.806], ["Al", 9.096, 14.346, 27.806], ["Al", 3.257, 14.346, 27.806], ["Al", 8.846, 4.323, 27.806], ["Al", 3.006, 4.323, 27.806], ["Al", 11.891, 9.335, 27.806], ["Al", 6.051, 9.335, 27.806], ["Al", 12.016, 14.346, 27.806], ["Al", 6.176, 14.346, 27.806], ["Al", 11.766, 4.323, 27.806], ["Al", 5.926, 4.323, 27.806], ["Al", 3.131, 9.335, 27.806], ["Al", 8.971, 9.335, 27.806], ["Al", 7.574, 11.84, 27.806], ["Al", 13.414, 11.84, 27.806], ["Al", 7.323, 1.818, 27.806], ["Al", 1.483, 1.818, 27.806], ["Al", 10.368, 6.829, 27.806], ["Al", 4.529, 6.829, 27.806], ["Ta", 1.678, 0.4, 15.68], ["Ta", 2.525, 3.076, 15.936], ["Ta", 3.62, 5.642, 15.804], ["Ta", 4.882, 8.215, 15.934], ["Ta", 6.035, 10.838, 15.813], ["Ta", 7.181, 13.466, 16.007], ["Ta", 4.81, 1.164, 16.026], ["Ta", 5.789, 3.816, 15.902], ["Ta", 6.944, 6.315, 15.929], ["Ta", 8.054, 8.846, 15.88], ["Ta", 9.172, 11.341, 15.832], ["Ta", 10.245, 13.933, 15.929], ["Ta", 7.805, 1.583, 15.972], ["Ta", 8.937, 4.231, 15.896], ["Ta", 10.094, 6.828, 15.847], ["Ta", 11.306, 9.4, 15.853], ["Ta", 12.433, 11.884, 15.836], ["Ta", 13.288, 14.486, 15.975], ["Ta", 10.908, 2.154, 15.961], ["Ta", 12.032, 4.838, 15.839], ["Ta", 13.282, 7.521, 15.841], ["Ta", 2.878, 10.125, 15.821], ["Ta", 4.029, 12.793, 15.83], ["Ta", 3.222, 0.705, 13.565], ["Ta", 4.207, 3.326, 13.562], ["Ta", 5.336, 5.908, 13.533], ["Ta", 6.444, 8.517, 13.529], ["Ta", 7.579, 11.119, 13.504], ["Ta", 8.633, 13.739, 13.57], ["Ta", 6.335, 1.329, 13.591], ["Ta", 7.405, 3.936, 13.551], ["Ta", 8.515, 6.544, 13.52], ["Ta", 9.655, 9.133, 13.51], ["Ta", 10.745, 11.737, 13.505], ["Ta", 11.782, 14.332, 13.568], ["Ta", 9.498, 1.91, 13.586], ["Ta", 10.563, 4.538, 13.526], ["Ta", 11.72, 7.159, 13.505], ["Ta", 12.86, 9.784, 13.505], ["Ta", 13.959, 12.391, 13.518], ["Ta", 14.951, 14.994, 13.555], ["Ta", 0.989, 2.596, 13.578], ["Ta", 2.09, 5.213, 13.537], ["Ta", 3.246, 7.832, 13.516], ["Ta", 4.375, 10.466, 13.524], ["Ta", 5.487, 13.1, 13.545], ["Ta", 4.782, 0.996, 11.221], ["Ta", 5.849, 3.604, 11.203], ["Ta", 6.938, 6.217, 11.189], ["Ta", 8.031, 8.824, 11.179], ["Ta", 9.127, 11.438, 11.179], ["Ta", 10.194, 14.052, 11.21], ["Ta", 7.96, 1.629, 11.215], ["Ta", 9.029, 4.24, 11.19], ["Ta", 10.13, 6.857, 11.181], ["Ta", 11.23, 9.471, 11.174], ["Ta", 12.318, 12.081, 11.182], ["Ta", 13.382, 14.695, 11.21], ["Ta", 11.141, 2.271, 11.203], ["Ta", 12.226, 4.875, 11.198], ["Ta", 1.646, 7.504, 11.176], ["Ta", 2.752, 10.123, 11.182], ["Ta", 3.826, 12.753, 11.179], ["Ta", 1.59, 0.335, 11.198], ["Ta", 2.657, 2.946, 11.193], ["Ta", 3.744, 5.553, 11.191], ["Ta", 4.844, 8.165, 11.191], ["Ta", 5.931, 10.794, 11.185], ["Ta", 7.014, 13.411, 11.191], ["Sc", 10.407, 5.092, 18.392], ["Sc", 4.683, 5.175, 18.415], ["Sc", 13.173, 10.11, 18.377], ["Sc", 7.463, 10.255, 18.401], ["Sc", 1.321, 0.128, 18.393], ["Sc", 7.236, 0.162, 18.533], ["Al", 8.885, 7.602, 18.26], ["Al", 3.205, 7.72, 18.15], ["Al", 11.778, 12.764, 18.311], ["Al", 5.85, 12.619, 18.21], ["Al", 12.186, 2.854, 18.229], ["Al", 6.051, 2.589, 18.343], ["Al", 11.689, 7.646, 18.152], ["Al", 6.104, 7.705, 18.328], ["Al", 2.813, 12.709, 18.227], ["Al", 8.988, 12.71, 18.273], ["Al", 3.256, 2.537, 18.415], ["Al", 8.913, 2.654, 18.283], ["Al", 7.486, 4.98, 18.288], ["Al", 1.829, 5.24, 18.097], ["Al", 10.304, 10.248, 18.252], ["Al", 4.508, 10.216, 18.13], ["Al", 10.144, 0.308, 18.477], ["Al", 7.573, 14.981, 18.444], ["Sc", 1.63, 6.851, 20.608], ["Sc", 7.449, 6.806, 20.719], ["Sc", 4.558, 11.835, 20.67], ["Sc", 10.43, 11.839, 20.733], ["Sc", 4.462, 1.774, 20.783], ["Sc", 10.328, 1.889, 20.741], ["Al", 11.825, 9.329, 20.71], ["Al", 6.023, 9.333, 20.7], ["Al", 3.216, 14.37, 20.739], ["Al", 9.057, 14.308, 20.764], ["Al", 3.069, 4.321, 20.678], ["Al", 8.876, 4.317, 20.711], ["Al", 3.111, 9.325, 20.648], ["Al", 8.954, 9.319, 20.677], ["Al", 6.106, 14.322, 20.732], ["Al", 12.011, 14.361, 20.763], ["Al", 5.987, 4.302, 20.746], ["Al", 11.853, 4.347, 20.706], ["Al", 10.377, 6.841, 20.672], ["Al", 4.553, 6.845, 20.702], ["Al", 13.339, 11.843, 20.699], ["Al", 7.503, 11.855, 20.725], ["Al", 1.548, 1.836, 20.711], ["Al", 7.37, 1.844, 20.765], ["Sc", 4.559, 8.504, 23.045], ["Sc", 10.396, 8.496, 23.051], ["Sc", 7.595, 13.503, 23.077], ["Sc", 13.446, 13.506, 23.071], ["Sc", 7.392, 3.496, 23.079], ["Sc", 1.558, 3.499, 23.053], ["Al", 3.144, 10.996, 23.065], ["Al", 8.981, 10.992, 23.085], ["Al", 2.915, 0.973, 23.096], ["Al", 8.784, 0.991, 23.105], ["Al", 5.969, 5.995, 23.088], ["Al", 11.831, 6.008, 23.067], ["Al", 6.062, 11.004, 23.078], ["Al", 11.911, 10.995, 23.092], ["Al", 5.857, 0.976, 23.111], ["Al", 11.699, 0.989, 23.095], ["Al", 8.898, 5.998, 23.086], ["Al", 3.056, 6.006, 23.06], ["Al", 13.321, 8.495, 23.061], ["Al", 7.48, 8.502, 23.076], ["Al", 4.672, 13.5, 23.089], ["Al", 10.525, 13.499, 23.103], ["Al", 4.464, 3.497, 23.1], ["Al", 10.315, 3.507, 23.095]]}, "run_times": ["r²SCAN relaxation of a bulk crystal, in our DFT code (1 atoms): 5 s on 8 vCPUs (AMD EPYC).", "r²SCAN relaxation of a bulk crystal, in our DFT code (4 atoms): 8 s on 16 vCPUs (AMD EPYC).", "r²SCAN relaxation of the bulk crystals on their common plane lattice, in our DFT code (4 atoms): 91 s on 16 vCPUs (Intel Xeon).", "search for the stack's forms with the learned potentials PET-MAD-XS and PET-MAD, 2 runs (235 atoms): 797 to 817 s each on 16 vCPUs (Intel Xeon).", "r²SCAN relaxation of the stack, in our DFT code, 7 runs (231 to 236 atoms): 40 to 63 s each on one H100.", "r²SCAN single point of a strained bulk crystal, in our DFT code, 2 runs (1 to 4 atoms): 79 to 98 s each on 16 vCPUs (AMD EPYC, Intel Xeon).", "r²SCAN single point, in our DFT code, 4 runs (115 to 235 atoms): 38 to 146 s each on one H100.", "r²SCAN relaxation of one of the parted halves, in our DFT code, 2 runs (115 to 120 atoms): 11 to 29 s each on one H100.", "PBEsol relaxation of a bulk crystal, in our DFT code, 2 runs (1 to 4 atoms): 6 to 8 s each on 16 vCPUs (AMD EPYC, Intel Xeon).", "PBEsol single point, in our DFT code, 3 runs (115 to 235 atoms): 19 to 63 s each on one H100.", "RPBE relaxation of a bulk crystal, in our DFT code, 2 runs (1 to 4 atoms): 7 to 12 s each on 16 vCPUs (AMD EPYC).", "RPBE single point, in our DFT code, 3 runs (115 to 235 atoms): 18 to 69 s each on one H100.", "r²SCAN transmission in our DFT code, 2 runs (423 atoms): 312 to 341 s each on one H100.", "PBEsol transmission in our DFT code (423 atoms): 317 s on one H100.", "LAK transmission in our DFT code (423 atoms): 800 s on one H100.", "transmission in our DFT code, with no result as it ran out of memory: 355 s on one H100.", "PBEsol+SOC transmission in our DFT code, in which at least one calculation stopped for want of memory: 396 s on 32 vCPUs (Intel Xeon).", "PBEsol+SOC transmission in our DFT code (423 atoms): 2,695 s on one H100."]}